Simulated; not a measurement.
{"formula": "Ba2Ac2S5", "space_group": "Cmce", "property": "Bader charges", "method": {"name": "r²SCAN+rVV10, with Bader's analysis of the density", "program": "our DFT code", "known_error": "In our tests on over 100 crystals, our DFT code's and VASP's mean charges of an element differed by 0.01 e in the median, and by about 0.3 e at most, in perchlorates, where our DFT code's match a calculation with all the electrons."}, "notes": ["A Bader charge is not an oxidation state: in a salt it's usually smaller, and in an alloy it also counts how the atoms share the space.", "Our own script averages the atoms' charges, and gives any maximum of the density on a bond between two like atoms of a non-metal or metalloid to those atoms.", "The values leave out spin–orbit coupling.", "The remaining notes are on the crystal's structure and ground state.", "The gap in r²SCAN+rVV10 is typically 20 to 30% too narrow, by our tests."], "values": {"mean_charges_e": {"Ba": 1.47, "Ac": 2.04, "S": -1.4}, "mean_basin_volumes_Å3": {"Ba": 27.3, "Ac": 23.5, "S": 31.1}}, "structure": {"cell": {"a": 15.29, "b": 8.193, "c": 8.217}, "sites": [["Ba", "8d", 0.2013, 0, 0], ["Ac", "8f", 0, 0.1595, 0.34], ["S", "4a", 0, 0, 0], ["S", "16g", 0.1287, 0.1534, 0.6509]], "relaxed_in": "r²SCAN+rVV10", "starting_structure": "a calculated one from the Alexandria database"}, "ground_state": {"method": "r²SCAN+rVV10", "program": "our DFT code", "energy_above_hull_meV_per_atom": 10, "magnetic_order": "none"}, "run_times": {"this_property": ["Our DFT code, r²SCAN+rVV10 single point with Bader charges (18 atoms, 90 k-points): 67 s on 16 vCPUs (Intel Xeon)."]}}